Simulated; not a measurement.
{"formula": "Ag2Ni2RhO6", "space_group": "C2/m", "property": "magnetic moments under pressure", "method": {"name": "r²SCAN+U (U = 2.4 eV on Ni), from cells of slightly less and more volume with the shape and atoms relaxed, at 0 K", "program": "dft", "known_error": "In our tests of r²SCAN on three strongly magnetic metals, the net moment's fall with pressure was within 12% of the measured one in two of them, but three times too small in YFe₂, and in 29 crystals whose d ln m/d ln V was 1 or more, another meta-GGA found no magnetic order in half, and typically differed by a factor of two in the rest."}, "notes": ["The remaining notes are on the crystal's structure and ground state.", "r²SCAN+U can choose the wrong magnetic order, or give one to a crystal that really has none."], "caution": "The crystal's structure or ground state is in some doubt; see the notes after the results.", "values": {"log_moment_slope_with_log_volume": 1.92, "hydrostatic_bulk_modulus_GPa": 103}, "structure": {"cell": {"a": 5.167, "b": 8.783, "c": 6.252, "beta": 101.79}, "sites": [["Ag", "4g", 0, 0.1713, 0], ["Ni", "4h", 0, 0.3359, 0.5], ["Rh", "2c", 0, 0, 0.5], ["O", "4i", 0.3735, 0, 0.655], ["O", "8j", 0.1199, 0.1714, 0.3343]], "relaxed_in": "r²SCAN+U (U = 2.4 eV on Ni)", "starting_structure": "a calculated one from the Alexandria database"}, "ground_state": {"method": "r²SCAN+U", "program": "dft", "energy_above_hull_meV_per_atom": 65, "magnetic_order": "ferrimagnetic"}, "notes_on_the_results": {"notes": ["With 2% less and more volume (steps of 0.02 in ln V), and the shape and atoms relaxed, in the same magnetic order, the pressure changes by +2.06 and −2.06 GPa, which is a bulk modulus of 103 GPa. Each 1% of volume changes a by 0.26%, b by 0.42% and c by 0.57%, and the angles too.", "The integral of the spin density's size, which is 0.38 μB per atom, changes by −3.78% when squeezed and by +3.90% when stretched, so d ln m/d ln V is 1.92. The net moment doesn't change.", "The remaining notes are on the crystal's structure and ground state.", "The crystal comes out as a metal with its U, which suits insulators: a U favours moments, and an order of charges or orbitals that would open a gap can be missed.", "The ground state leaves out spin–orbit coupling, which is strong on Rh, and can change or remove the moments, and with them the order and any gap."]}, "run_times": {"this_property": ["r²SCAN+U relaxation in a fixed cell, 7 runs (11 atoms, 700 k-points, spin-polarised): from 43 s (4 steps) to 65 s (5 steps) on 16 vCPUs (AMD EPYC), summing to 5.9 min."]}}